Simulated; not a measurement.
{"formula": "C8H14ClGaN6S2", "space_group": "P-1", "property": "point defect", "of": {"defect": "N vacancy", "site": ["N", "2i", 0.1962, 0.9326, 0.913]}, "method": {"name": "DD-RSH-CAM supercell at one k-point, with the atoms held where r²SCAN+rVV10 left them after a search in PBEsol, and corrected for its size", "program": "VASP 6.6.1, with our DFT code for the band gap and the permittivities, and pydefect 0.10.1 for the correction", "known_error": "Seven anion vacancies' levels were 0.2 eV from measured ones on average."}, "notes": ["Only the nearest neighbours are listed, so longer bonds may be left out."], "caution": "Some of these results are doubtful; see the notes after them.", "structure": {"cell": {"a": 7.432, "b": 8.3, "c": 12.78, "alpha": 71.93, "beta": 87.4, "gamma": 63.33}, "sites": [["Ga", "2i", 0.0586, 0.1718, 0.1995], ["C", "2i", 0.0292, 0.8267, 0.2345], ["C", "2i", 0.0585, 0.3017, 0.7665], ["C", "2i", 0.2068, 0.7694, 0.3089], ["C", "2i", 0.2396, 0.7585, 0.9803], ["C", "2i", 0.237, 0.1644, 0.5373], ["C", "2i", 0.3285, 0.5693, 0.3809], ["C", "2i", 0.4687, 0.0165, 0.3213], ["C", "2i", 0.4913, 0.7768, 0.0878], ["N", "2i", 0.0433, 1.0002, 0.8347], ["N", "2i", 0.1962, 0.9326, 0.913], ["N", "2i", 0.2557, 0.9044, 0.3017], ["N", "2i", 0.3672, 0.9997, 0.6288], ["N", "2i", 0.3829, 0.6809, 0.0655], ["N", "2i", 0.4246, 0.8716, 0.357], ["H", "2i", 0.0151, 0.561, 0.2983], ["H", "2i", 0.0483, 0.325, 0.8468], ["H", "2i", 0.123, 0.1344, 0.509], ["H", "2i", 0.1629, 0.2917, 0.5626], ["H", "2i", 0.2199, 0.2324, 0.7572], ["H", "2i", 0.2653, 0.5416, 0.4598], ["H", "2i", 0.3238, 0.1934, 0.4693], ["H", "2i", 0.3288, 0.8921, 0.6574], ["H", "2i", 0.3307, 0.4693, 0.3414], ["H", "2i", 0.3847, 0.9179, 0.0907], ["H", "2i", 0.4176, 0.3101, 0.8326], ["H", "2i", 0.4258, 0.5439, 0.1117], ["H", "2i", 0.41, 0.2062, 0.9762], ["H", "2i", 0.4825, 0.543, 0.399], ["S", "2i", 0.1228, 0.6208, 0.97], ["S", "2i", 0.3332, 0.229, 0.2114], ["Cl", "2i", 0.1532, 0.7201, 0.6782]], "relaxed_in": "r²SCAN+rVV10", "starting_structure": "a measured one from the Crystallography Open Database"}, "values": {"host_band_gap_eV": 3.53, "stable_charges": [1, 0], "further_charges_may_be_stable": true, "transition_levels": [{"charges": "+1/0", "above_valence_band_eV": 1.16, "below_conduction_band_eV": 2.37}]}, "ground_state": {"method": "r²SCAN+rVV10", "program": "our DFT code", "energy_above_hull_meV_per_atom": 221, "magnetic_order": "none"}, "notes_on_the_results": {"notes": ["Charges from +3 to −1 were calculated, in a supercell of 192 atoms whose images lie 13.2 Å apart. There, at one mean-value k-point, away from Γ, VASP relaxed 16 defect structures with PBEsol, and then, with r²SCAN+rVV10, the best at each charge that the defect held. A relaxation stops, often at its first step in the second functional, once it is predicted to gain under 4 meV more in the first or 8 meV in the second, and that gain is counted. One that runs out of steps may have up to 50 meV left. The size correction (after Kumagai and Oba) uses a static permittivity of 3.3 to 5.5 by axis. Of two sites it is on the one that is lowest at a charge of +1, by 0.61 eV in PBEsol. Its other charges were started only there, and on another site its levels may differ. Of the six sites that N has, only three were calculated.", "VASP then ran DD-RSH-CAM on three of the defect's structures and on the perfect cell, with the atoms held. Those are the states that were stable in r²SCAN or might become so, and the hybrid hasn't tested any other charge. The valence-band top is the perfect cell's highest level, moved by r²SCAN's step from its k-point to the true top, and the gap of 3.5 eV is DD-RSH-CAM's by our DFT code. DD-RSH-CAM's share of exact exchange falls from 100% at short range to 29% at long range, which is the inverse of the crystal's electronic permittivity, and is half way between at 0.4 Å.", "A charge of −1 isn't counted, since its last carriers may belong to the host, and stay near the defect only in so small a cell. But it may be a real state of the defect.", "As the Fermi level rises through the gap, the defect's charge seems to go from +1 to 0, then −1. (+1/0) lies 1.16 eV above the valence-band top and 2.37 eV below the conduction-band bottom. (0/−1) isn't settled, and came out 3.29 eV above the valence-band top and 0.24 eV below the conduction-band bottom.", "Counting from the valence-band top, the study from r²SCAN+rVV10's energies, in HSE06's gap of 2.3 eV, has (+1/0) at 0.64 eV. That puts (+1/0) 1.64 eV below HSE06's conduction-band bottom.", "At a charge of +1, one H atom nearby moves 1.3 Å towards the site, and then has 1 C at 1.09 Å, while 4 other H atoms move 0.7 to 1.3 Å, and one C and one N have formed a bond of 1.37 Å. At a charge of 0, with one unpaired electron and 65% of the atoms' spin on one N and two C, one H atom nearby moves 1.4 Å towards the site, and then has 1 C at 1.09 Å, while 3 other H atoms move 0.9 to 1.3 Å, and one C and one N have formed a bond of 1.33 Å. At a charge of −1, one H atom nearby moves 1.5 Å towards the site, and then has 1 C at 1.09 Å, while 3 other H atoms move 0.9 to 1.5 Å, and one C and one N have formed a bond of 1.31 Å.", "At a charge of −1, DD-RSH-CAM leaves a force of 2.5 eV/Å, net of any in the perfect cell, on an atom, so that state might gain up to some tenths of an eV by relaxing.", "It didn't settle on every site, so a lower one may have been missed.", "The remaining notes are on the crystal's structure and ground state.", "Its volume ends 5% smaller than in the measured structure from which it began. The calculation leaves out thermal and zero-point expansion.", "In our tests on crystals of molecules, so narrow a gap in r²SCAN+rVV10 was typically 25 to 40% narrower than HSE06's, which may itself be too narrow."]}, "run_times": {"this_property": ["Our DFT code, r²SCAN DFPT permittivity and Born charges with their ground state (64 atoms, 24 k-points, further k-points of its own for the field's response): 82 s on 16 vCPUs (Intel Xeon).", "Our DFT code, RPA@r²SCAN dielectric matrix at one q-point with its ground state (64 atoms, 2 k-points, 2,777 empty bands, 100 eV screening cutoff): 5.2 min on 16 vCPUs (Intel Xeon).", "Our DFT code, DD-RSH-CAM single point (64 atoms, 18 k-points): 5.0 min on 32 vCPUs (Intel Xeon).", "Our DFT code, DD-RSH-CAM's screened stand-in single point with band energies (64 atoms, 18 k-points, bands at 3 k-points): 7.3 min on 32 vCPUs (Intel Xeon).", "Our DFT code, r²SCAN single point, 2 runs (64 atoms): 10 s (18 k-points) and 33 s (75 k-points) on 16 vCPUs (Intel Xeon).", "Our DFT code, r²SCAN single point with band energies, 3 runs (64 atoms): from 30 s (18 k-points, bands at 38 k-points) to 63 s (18 k-points, bands at 95 k-points) on 16 vCPUs (Intel Xeon), summing to 2.2 min.", "Our DFT code, HSE06 single point with band energies (64 atoms, 18 k-points, bands at 2 k-points): 6.1 min on 32 vCPUs (Intel Xeon).", "Our DFT code, r²SCAN DFPT Γ-point phonons, permittivity and Born charges with their ground state (64 atoms, 24 k-points, further k-points of its own for the field's response): 3.7 min on 16 vCPUs (AMD EPYC).", "pydefect, finite-size charge corrections, 16 runs: 2 to 3 s each on 4 vCPUs (AMD EPYC), summing to 38 s.", "Its runs, timed or not, include those on the perfect crystal, and the semilocal search for the defect's structures."]}}